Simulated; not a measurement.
{"formula": "CuAlTeS", "space_group": "Cc", "property": "point defect", "of": {"defect": "N on S's site"}, "method": {"name": "r²SCAN supercell at one k-point, searched from several starting structures in PBEsol, corrected for its size, and set against HSE06's band edges", "program": "VASP 6.6.1, with our DFT code for the band edges and the permittivity, and pydefect 0.10.1 for the correction", "known_error": "Twenty-four acceptors' levels were 0.26 eV from measured ones on average, and mostly too deep, and localised holes were up to 0.8 eV too deep; formation energies were 0.5 eV off for Schottky and Frenkel pairs, nearly all in halides, and a like calculation of neutral oxygen vacancies was 0.8 eV off."}, "notes": ["Charges from +1 to −1 were calculated, in a supercell of 48 atoms whose images lie 10.5 Å apart. There, at one mean-value k-point, away from Γ, VASP relaxed eight defect structures with PBEsol, and then, with r²SCAN, the best at each charge that the defect held. A relaxation stops, often at its first step in the second functional, once it is predicted to gain under 4 meV more in the first or 8 meV in the second, and that gain is counted. One that runs out of steps may have up to 50 meV left. The size correction (after Kumagai and Oba) uses a static permittivity of 9.3 to 9.8 by axis.", "N₂ is taken as no richer than at 1000 K and 1 bar, and all else is at 0 K.", "The remaining notes are on the crystal's structure and ground state.", "r²SCAN puts Cu's and Ag's filled d levels too high, so such a compound's gap is typically 0.6 to 1.1 eV too narrow, and can close."], "caution": "Some of these results are doubtful; see the notes after them.", "values": {"host_band_gap_eV": 2.48, "stable_charges": [0, -1], "further_charges_may_be_stable": true, "transition_levels": [{"charges": "0/-1", "above_valence_band_eV": 0.35, "below_conduction_band_eV": 2.14}], "formation_energy_with_fermi_level_at_valence_band_top_eV": {"0": 2.59, "-1": 2.94}, "formation_energy_with_fermi_level_in_mid_gap_eV": 1.7, "growth_for_these_energies": {"favours_the_defect": "most", "chemical_potentials_from_elements_at_0_K_eV": {"N": -1.75, "S": -1.09}, "in_equilibrium_with": ["the phases into which the crystal would decompose, in its place", "solid CuAlS₂ from the Materials Project", "solid CuAlTe₂ from the Materials Project", "solid AlN from the Materials Project", "solid CuTe from our own calculations"]}, "unpaired_electrons": {"0": 1, "-1": 0}}, "structure": {"cell": {"a": 8.003, "b": 8.001, "c": 6.83, "beta": 124.73}, "sites": [["Cu", "4a", 0, 0.1511, 0], ["Al", "4a", 0.0449, 0.3941, 0.4986], ["Te", "4a", 0.148, 0.121, 0.7497], ["S", "4a", 0.15, 0.3788, 0.249]], "relaxed_in": "r²SCAN", "starting_structure": "a calculated one from the Open Quantum Materials Database"}, "ground_state": {"method": "r²SCAN", "program": "our DFT code", "energy_above_hull_meV_per_atom": 45, "magnetic_order": "none"}, "notes_on_the_results": {"notes": ["Aligned by the mean electrostatic potential, HSE06's valence-band top lies 0.63 eV below r²SCAN's, and its conduction-band bottom 0.02 eV above r²SCAN's, whose gap is 1.84 eV with the supercell's settings. These values leave out spin–orbit coupling, which narrows the ground state's gap by 0.02 eV. Unless it is said below, a deep level stays put while those edges move, so its depth changes by that edge's shift.", "At the level (0/−1) the hole is localised on a pair of Cu that were 3.12 Å apart. Its energy is taken from the orbital that it empties, in the distorted cell with that orbital filled, since r²SCAN would spread it out, and moves with the valence-band top from r²SCAN to HSE06. In our tests holes that spread this far over their neighbours came out 0.2 to 0.3 eV too deep in a cell of the usual size. So this acceptor may really be shallow. It isn't known whether the defect can turn positive, since no starting structure put a second hole into the first one's distortion.", "At a charge of −1, it has 2 Al at 1.83 Å and 2 Cu at 2.01 Å, where S had 2 Al at 2.30 Å and 2 Cu at 2.31 Å. At a charge of 0 the defect has the localised hole. It is shared by two Cu, which close from 3.12 to 2.96 Å and hold 33% and 25% of its orbital.", "These energies put the crystal 45 meV per atom above its competing phases of other formulas, so it is taken as level with them, which narrows the chemical potentials' range or fixes them.", "The following capture's numbers are only for information, and aren't settled, since the carrier is loosely trapped, and in GaN such a one's emission came out 0.8 eV too low. At a charge of 0 the defect can capture an electron from the conduction-band bottom, which frees 2.13 eV. The atoms then move, by 2.0 amu^½ Å in mass-weighted distance, and give 0.08 eV to phonons, so the emission peaks at 2.05 eV. Of that relaxation, 0.05 eV is the correction for the cell's size, mostly for the ions' polarisation beyond it. The motion and its forces are only those within the cell. They relax too little within the cell for the phonons' energy to be told from noise, but by a classical estimate the band is 0.15 eV wide at half its height at 300 K. As it came, that energy is 50 meV, for a Huang–Rhys factor of 1.7, which is only for information. The two states' parabolas cross 12.6 eV up, which is the classical barrier to capture without light. Any error in HSE06's gap passes into these energies.", "Only the nearest neighbours are listed, so longer bonds may be left out. HSE06 often makes so wide a gap too narrow, by a few tenths of an eV or, in the widest, by over 2 eV, so levels may lie further from one edge or both than is given, and one just inside the true gap may be missed. The edges' error also passes into the formation energies of charged states, and of those with a shallow or localised carrier."]}, "run_times": {"this_property": ["Our DFT code, r²SCAN single point (8 atoms, 60 k-points): 6 s on 4 vCPUs (AMD EPYC 9R45).", "Our DFT code, HSE06 single point with band energies (8 atoms, 60 k-points, bands at 2 k-points): 96 s on 16 vCPUs (Intel Xeon).", "Our DFT code, r²SCAN single point with band energies (8 atoms, 5×5×5 k-mesh, bands at 4 k-points): 8 s on 4 vCPUs (AMD EPYC 9R45).", "Our DFT code, r²SCAN DFPT Γ-point phonons, permittivity and Born charges with their ground state (8 atoms, 80 k-points, 288-point k-mesh for the density and further k-points of its own for the field's response): 86 s on 16 vCPUs (AMD EPYC).", "pydefect, finite-size charge corrections, 11 runs: 2 to 3 s each on 4 vCPUs (AMD EPYC), summing to 23 s.", "Its runs, timed or not, include those on the perfect crystal, and any on an element, but not those behind its hull of competing phases."]}}